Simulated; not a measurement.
{"formula": "LaAlIrO6", "space_group": "P-31c", "property": "electric field gradients and quadrupole couplings", "method": {"name": "r²SCAN", "program": "dft", "known_error": "These runs use the DFT code's usual PAW data, as the ground state did."}, "notes": ["The gradients are for atoms at rest. Vzz is the tensor's principal value of largest size. A coupling is the size of eQVzz/h, for the isotope's tabulated quadrupole moment Q (Stone, IAEA, INDC(NDS)-0833, 2021).", "Spin–orbit coupling is left out, which can move the gradients at and beside Ir. In our tests it moved some heavy elements' by next to nothing, and Bi's in Bi₂Se₃ by over half.", "The gradients are those of the magnetic state, whose order, uneven filling of the orbitals or slight distortion can give a site a gradient or an asymmetry that the structure's symmetry forbids. Where it makes a site's atoms differ, the largest is given. An NQR line leaves out the hyperfine field of that order, which would split it.", "The gradient at Ir depends on how its open d shell is filled, which spin–orbit coupling, left out here, can change. In our tests on four salts of Fe with nearly degenerate d orbitals, the splittings were mostly 1.6 to 3 times too large.", "The remaining notes are on the crystal's structure and ground state.", "The magnetic orders were compared without spin–orbit coupling, which is strong on Ir, and can change which is lowest.", "r²SCAN can choose the wrong magnetic order, or give one to a crystal that really has none."], "caution": "The crystal's structure or ground state is in some doubt; see the notes after the results.", "structure": {"cell": {"a": 5.056, "c": 10.434}, "sites": [["La", "2b", 0, 0, 0], ["Al", "2c", "1/3", "2/3", 0.25], ["Ir", "2d", "2/3", "1/3", 0.25], ["O", "12i", 0.0035, 0.3739, 0.1488]], "relaxed_in": "r²SCAN", "starting_structure": "a calculated one from the Alexandria database"}, "values": {"sites": {"La": {"Vzz_1e21_V_per_m2": -12.4, "asymmetry": 0.05, "isotope": "139La", "quadrupole_coupling_size_MHz": 61.8, "highest_NQR_line_MHz": 13.2}, "Al": {"Vzz_1e21_V_per_m2": 0.24, "asymmetry": 0.31, "isotope": "27Al", "quadrupole_coupling_size_MHz": 0.845, "highest_NQR_line_MHz": 0.249}, "Ir": {"Vzz_1e21_V_per_m2": 4.8, "asymmetry": 0.21, "Vzz_axis": "along c", "isotope": "191Ir", "quadrupole_coupling_size_MHz": 94.7, "highest_NQR_line_MHz": 47.7}, "O": {"Vzz_1e21_V_per_m2": 7.24, "asymmetry": 0.19, "isotope": "17O", "quadrupole_coupling_size_MHz": 4.48, "highest_NQR_line_MHz": 1.33}}}, "ground_state": {"method": "r²SCAN", "program": "dft", "energy_above_hull_meV_per_atom": 16, "magnetic_order": "antiferromagnetic", "kind_of_order_is_decided_in_this_method": null}, "notes_on_the_results": {"notes": ["By Löwdin's projections in the DFT code, Ir's d orbitals hold 6.54 electrons, and dxy + dx²−y² − (dxz + dyz)/2 − dz² is −0.02, with z along the axis of Vzz. These counts move charge from anions to cations, so they compare only between sites with like neighbours, and to about 0.03 electron. A positive imbalance makes Vzz more positive, but uneven p orbitals, which aren't counted, often outweigh it.", "The gradient at Ir is less sure than the known error says.", "The remaining notes are on the crystal's structure and ground state.", "The magnetic order is undecided, since the states that were compared may fill their orbitals differently.", "Without a U, the gap in r²SCAN of a compound with moments on an open d shell can be several times too narrow.", "We don't give a verdict on whether the magnetic order is decided, which is in doubt."]}, "run_times": {"this_property": ["r²SCAN single point with electric field gradients (36 atoms, 90 k-points, spin-polarised): 82 s on 16 vCPUs (Intel Xeon).", "r²SCAN single point (36 atoms, 90 k-points, spin-polarised): 36 s on 16 vCPUs (AMD EPYC).", "Together these used 31 vCPU-minutes."]}}